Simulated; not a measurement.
{"series": "H₂ molecules in amorphous In–Ga–Zn oxide (In:Ga:Zn = 2:3:1)", "what_changes": "the site", "about": "These values are gathered from the members' own records, and the series may have further members that aren't given here. A pair of members is compared in the methods that have both. The methods disagree on it if two put it in opposite orders, each by more than any stated margin, and it's otherwise too close to tell if one is within that margin. Signs are counted likewise. A percentage is null where the mean size is within the margin. Agreement between methods doesn't show that they're right.", "quantities": [{"quantity": "the formation energy at charge 0, where H₂ stays whole, in eV", "methods_and_checks": ["Plane-wave PAW DFT, in periodic amorphous cells of about 72 metal atoms that a learned potential quenched and r²SCAN relaxed. r²SCAN found the structures, and the hybrids are single points there. DD-PBE0 has 1/ε∞ of exact exchange, and HISS is a double range-separated hybrid. \"HSE06, relaxed\" is no single point, but has each structure converged again in HSE06. At each charge DFT relaxed starting structures about the site, and for a full shell that stayed there a learned potential proposed more. The lowest form at the site was taken, which needn't be the lowest in the cell. Where hops were searched, it then settled, step by step, into any lower minimum that it reaches with its electrons kept, either over less than 0.2 eV or, if that minimum is no hop away, by a way no higher than its lowest hop. Values are for the settled form unless they say otherwise. Only intact H₂ was searched, and a split pair may lie lower. Its turning is treated as a harmonic vibration, which is crude in a wide void. A formation energy has the Fermi level at the conduction edge, counts O from ½O₂ and H from ½H₂ at rest, and has Kumagai and Oba's correction for a charge's images. A level (q/q′) is the Fermi level at which those charges tie. Levels are counted from the same method's conduction edge in the perfect cell, with its atoms at rest, so a negative one is in the gap and a positive one in the band. A site that has no such form, as one that traps nothing, has no value. From each method's conduction edge, 29 levels lay on average 0.57 eV higher in r²SCAN than in the RPA with G₀W₀'s edge, and 0.40 higher in HSE06 (19 and 14% of G₀W₀'s gap). DD-PBE0's and HISS's differed from the RPA's by 2 and 5% of it (root mean squares), though their gaps are 17% wider. In a larger sample r²SCAN's offset from the RPA was about 60% greater in Ga₂O₃ than in In-rich films, and HSE06's 35% (from seven and eight levels), so both probably understate a fall in levels with Ga. Shallow forms may ionise in a larger cell, and are commonest in films with little Ga. We found no measured energy of H₂ in such a film, so that is unchecked. In crystalline ZnO, r²SCAN's harmonic H–H stretch was 1.4% under the one that measured lines imply."], "members": [{"member": "cell 1, site 120", "r²SCAN": 0.21, "HSE06": 0.32, "DD-PBE0": 0.31, "HISS": 0.26, "HSE06, relaxed": 0.32}, {"member": "cell 2, site 138", "r²SCAN": 0.2, "HSE06": 0.31, "DD-PBE0": 0.3, "HISS": 0.26, "HSE06, relaxed": 0.31}, {"member": "cell 3, site 113", "r²SCAN": 0.1, "HSE06": 0.22, "DD-PBE0": 0.2, "HISS": 0.15, "HSE06, relaxed": 0.23}, {"member": "cell 4, site 130", "r²SCAN": 0.13, "HSE06": 0.25, "DD-PBE0": 0.23, "HISS": 0.19, "HSE06, relaxed": 0.26}, {"member": "cell 5, site 73", "r²SCAN": 0.18, "HSE06": 0.29, "DD-PBE0": 0.27, "HISS": 0.23, "HSE06, relaxed": 0.29}, {"member": "cell 6, site 112", "r²SCAN": -0.08, "HSE06": 0.0, "DD-PBE0": -0.01, "HISS": -0.02, "HSE06, relaxed": -0.01}, {"member": "cell 7, site 109", "r²SCAN": 0.44, "HSE06": 0.54, "DD-PBE0": 0.52, "HISS": 0.47, "HSE06, relaxed": 0.55}, {"member": "cell 8, site 99", "r²SCAN": 0.09, "HSE06": 0.22, "DD-PBE0": 0.21, "HISS": 0.19, "HSE06, relaxed": 0.21}], "agreement": {"margin": 0.05, "all methods": {"on_each_member's_sign": {"agree": 7, "disagree": 0, "too_close_to_tell": 1}, "on_each_pair's_order": {"agree": 19, "disagree": 0, "too_close_to_tell": 9}}, "HSE06 against r²SCAN": {"on_each_member's_sign": {"agree": 7, "disagree": 0, "too_close_to_tell": 1}, "on_each_pair's_order": {"agree": 21, "disagree": 0, "too_close_to_tell": 7}, "mean_difference": 0.11, "mean_absolute_difference_as_percent_of_the_mean_size": 61.5, "mean_absolute_difference_in_changes_between_members_as_percent_of_their_mean_size": 10.5}, "DD-PBE0 against r²SCAN": {"on_each_member's_sign": {"agree": 7, "disagree": 0, "too_close_to_tell": 1}, "on_each_pair's_order": {"agree": 21, "disagree": 0, "too_close_to_tell": 7}, "mean_difference": 0.095, "mean_absolute_difference_as_percent_of_the_mean_size": 53.1, "mean_absolute_difference_in_changes_between_members_as_percent_of_their_mean_size": 10.5}, "HISS against r²SCAN": {"on_each_member's_sign": {"agree": 7, "disagree": 0, "too_close_to_tell": 1}, "on_each_pair's_order": {"agree": 20, "disagree": 0, "too_close_to_tell": 8}, "mean_difference": 0.0575, "mean_absolute_difference_as_percent_of_the_mean_size": 32.2, "mean_absolute_difference_in_changes_between_members_as_percent_of_their_mean_size": 12.6}, "HSE06, relaxed against r²SCAN": {"on_each_member's_sign": {"agree": 7, "disagree": 0, "too_close_to_tell": 1}, "on_each_pair's_order": {"agree": 20, "disagree": 0, "too_close_to_tell": 8}, "mean_difference": 0.111, "mean_absolute_difference_as_percent_of_the_mean_size": 62.2, "mean_absolute_difference_in_changes_between_members_as_percent_of_their_mean_size": 12.0}}}, {"quantity": "the barrier of the lowest hop found at charge 0 (from H₂ to one H on metal and a hydroxyl), in eV", "methods_and_checks": ["Plane-wave PAW DFT, in periodic amorphous cells of about 72 metal atoms that a learned potential quenched and r²SCAN relaxed. r²SCAN found the structures, and the hybrids are single points there. DD-PBE0 has 1/ε∞ of exact exchange, and HISS is a double range-separated hybrid. \"HSE06, relaxed\" is no single point, but has each structure converged again in HSE06. At each charge DFT relaxed starting structures about the site, and for a full shell that stayed there a learned potential proposed more. The lowest form at the site was taken, which needn't be the lowest in the cell. Where hops were searched, it then settled, step by step, into any lower minimum that it reaches with its electrons kept, either over less than 0.2 eV or, if that minimum is no hop away, by a way no higher than its lowest hop. Values are for the settled form unless they say otherwise. Only intact H₂ was searched, and a split pair may lie lower. Its turning is treated as a harmonic vibration, which is crude in a wide void. A hop moves an O or H by over 1.5 Å to another site, or changes what an H is bonded to. It keeps any trapped electrons at every minimum and saddle on its way, and in r²SCAN has a barrier back of at least 0.15 eV. Its barrier is r²SCAN's highest saddle over the start, with no zero-point energy or correction for images. Where it has several, those within 0.1 eV of that one were tested too, and some lower ones, as where its prefactor is large. Its rate adds the waiting time over any of them that lengthens the wait by a quarter or more in some method. An untested one may still be the slowest. A rate is along that one way, and counts no time in any minimum but the start. A hop's end may fall further. A single hop may be undone, so these aren't the activation energies of diffusion. A hop is a site's lowest of its sort in r²SCAN, even where the defect would sooner ionise. A site has no value where none of that sort was converged, and may have none where its search suggests a lower one, so those that have one needn't be typical. Nor has it one in a method in which the hop is shallow, with a filled level at its start or a counted saddle over the conduction edge or within 0.3 eV of it. Against the RPA at the same structures, 36 barriers of defects with H were on average 12% lower in r²SCAN, and 7 to 8% in HSE06 and DD-PBE0, while HISS's scattered by 12%. For 24 of bare vacancies, the root mean square difference was 5% in HSE06 and DD-PBE0, 10% in r²SCAN and 14% in HISS. Converged again in cells eight times as large, in r²SCAN at the lower cutoff, 61 barriers moved by 0.10 eV (root mean square; 12% of their mean), and most where the defect rearranges the film widely. Nine more had saddles whose filled level lay over r²SCAN's conduction edge or within 0.3 eV of it, and at least four of those ionised. Even with their electrons kept at the defect, the nine fell by 25% on average (17% in HSE06 at those structures), and two by over 75%. We found no measured barrier or rate that is known to be this defect's, so these values are unchecked. Models of films' anneals and transistors' drift that were built on like calculations have missed their tests against measurements."], "members": [{"member": "cell 1, site 120", "r²SCAN": 1.06, "HSE06": 1.06, "DD-PBE0": 1.09, "HISS": 1.21, "HSE06, relaxed": 1.07}, {"member": "cell 2, site 138", "r²SCAN": 0.38, "HSE06": 0.45, "DD-PBE0": 0.49, "HISS": 0.65, "HSE06, relaxed": 0.45}, {"member": "cell 3, site 113", "r²SCAN": 0.36, "HSE06": 0.34, "DD-PBE0": 0.32, "HISS": 0.26, "HSE06, relaxed": 0.38}, {"member": "cell 4, site 130", "r²SCAN": 0.46, "HSE06": 0.41, "DD-PBE0": 0.4, "HISS": 0.39, "HSE06, relaxed": 0.41}, {"member": "cell 5, site 73", "r²SCAN": 0.72, "HSE06": 0.73, "DD-PBE0": 0.73, "HISS": 0.75, "HSE06, relaxed": 0.73}, {"member": "cell 6, site 112", "r²SCAN": 0.56, "HSE06": 0.63, "DD-PBE0": 0.63, "HISS": 0.67, "HSE06, relaxed": 0.64}, {"member": "cell 7, site 109", "r²SCAN": 0.39, "HSE06": 0.46, "DD-PBE0": 0.49, "HISS": 0.62, "HSE06, relaxed": 0.47}, {"member": "cell 8, site 99", "r²SCAN": 0.87, "HSE06": 0.85, "DD-PBE0": 0.86, "HISS": 0.91, "HSE06, relaxed": 0.87}], "agreement": {"margin": 0.05, "all methods": {"on_each_member's_sign": {"agree": 8, "disagree": 0}, "on_each_pair's_order": {"agree": 20, "disagree": 2, "too_close_to_tell": 6}}, "HSE06 against r²SCAN": {"on_each_member's_sign": {"agree": 8, "disagree": 0}, "on_each_pair's_order": {"agree": 23, "disagree": 0, "too_close_to_tell": 5}, "mean_difference": 0.0162, "mean_absolute_difference_as_percent_of_the_mean_size": 6.5, "mean_absolute_difference_in_changes_between_members_as_percent_of_their_mean_size": 18.6}, "DD-PBE0 against r²SCAN": {"on_each_member's_sign": {"agree": 8, "disagree": 0}, "on_each_pair's_order": {"agree": 23, "disagree": 2, "too_close_to_tell": 3}, "mean_difference": 0.0262, "mean_absolute_difference_as_percent_of_the_mean_size": 9.0, "mean_absolute_difference_in_changes_between_members_as_percent_of_their_mean_size": 25.5}, "HISS against r²SCAN": {"on_each_member's_sign": {"agree": 8, "disagree": 0}, "on_each_pair's_order": {"agree": 21, "disagree": 2, "too_close_to_tell": 5}, "mean_difference": 0.0825, "mean_absolute_difference_as_percent_of_the_mean_size": 20.8, "mean_absolute_difference_in_changes_between_members_as_percent_of_their_mean_size": 53.6}, "HSE06, relaxed against r²SCAN": {"on_each_member's_sign": {"agree": 8, "disagree": 0}, "on_each_pair's_order": {"agree": 22, "disagree": 1, "too_close_to_tell": 5}, "mean_difference": 0.0275, "mean_absolute_difference_as_percent_of_the_mean_size": 6.7, "mean_absolute_difference_in_changes_between_members_as_percent_of_their_mean_size": 17.8}}}, {"quantity": "the barrier of the lowest hop found at charge 0 (H₂ moves to another place), in eV", "methods_and_checks": ["Plane-wave PAW DFT, in periodic amorphous cells of about 72 metal atoms that a learned potential quenched and r²SCAN relaxed. r²SCAN found the structures, and the hybrids are single points there. DD-PBE0 has 1/ε∞ of exact exchange, and HISS is a double range-separated hybrid. \"HSE06, relaxed\" is no single point, but has each structure converged again in HSE06. At each charge DFT relaxed starting structures about the site, and for a full shell that stayed there a learned potential proposed more. The lowest form at the site was taken, which needn't be the lowest in the cell. Where hops were searched, it then settled, step by step, into any lower minimum that it reaches with its electrons kept, either over less than 0.2 eV or, if that minimum is no hop away, by a way no higher than its lowest hop. Values are for the settled form unless they say otherwise. Only intact H₂ was searched, and a split pair may lie lower. Its turning is treated as a harmonic vibration, which is crude in a wide void. A hop moves an O or H by over 1.5 Å to another site, or changes what an H is bonded to. It keeps any trapped electrons at every minimum and saddle on its way, and in r²SCAN has a barrier back of at least 0.15 eV. Its barrier is r²SCAN's highest saddle over the start, with no zero-point energy or correction for images. Where it has several, those within 0.1 eV of that one were tested too, and some lower ones, as where its prefactor is large. Its rate adds the waiting time over any of them that lengthens the wait by a quarter or more in some method. An untested one may still be the slowest. A rate is along that one way, and counts no time in any minimum but the start. A hop's end may fall further. A single hop may be undone, so these aren't the activation energies of diffusion. A hop is a site's lowest of its sort in r²SCAN, even where the defect would sooner ionise. A site has no value where none of that sort was converged, and may have none where its search suggests a lower one, so those that have one needn't be typical. Nor has it one in a method in which the hop is shallow, with a filled level at its start or a counted saddle over the conduction edge or within 0.3 eV of it. Against the RPA at the same structures, 36 barriers of defects with H were on average 12% lower in r²SCAN, and 7 to 8% in HSE06 and DD-PBE0, while HISS's scattered by 12%. For 24 of bare vacancies, the root mean square difference was 5% in HSE06 and DD-PBE0, 10% in r²SCAN and 14% in HISS. Converged again in cells eight times as large, in r²SCAN at the lower cutoff, 61 barriers moved by 0.10 eV (root mean square; 12% of their mean), and most where the defect rearranges the film widely. Nine more had saddles whose filled level lay over r²SCAN's conduction edge or within 0.3 eV of it, and at least four of those ionised. Even with their electrons kept at the defect, the nine fell by 25% on average (17% in HSE06 at those structures), and two by over 75%. We found no measured barrier or rate that is known to be this defect's, so these values are unchecked. Models of films' anneals and transistors' drift that were built on like calculations have missed their tests against measurements."], "members": [{"member": "cell 1, site 120", "r²SCAN": 1.21, "HSE06": 1.19, "DD-PBE0": 1.19, "HISS": 1.22, "HSE06, relaxed": 1.19}, {"member": "cell 2, site 138", "r²SCAN": 1.57, "HSE06": 1.57, "DD-PBE0": 1.58, "HISS": 1.66, "HSE06, relaxed": 1.57}, {"member": "cell 3, site 113", "r²SCAN": 1.16, "HSE06": 1.11, "DD-PBE0": 1.11, "HISS": 1.13, "HSE06, relaxed": 1.1}, {"member": "cell 4, site 130", "r²SCAN": 0.98, "HSE06": 1.1, "DD-PBE0": 1.14, "HISS": 1.38, "HSE06, relaxed": 1.09}, {"member": "cell 5, site 73", "r²SCAN": 1.33, "HSE06": 1.28, "DD-PBE0": 1.28, "HISS": 1.31, "HSE06, relaxed": 1.28}, {"member": "cell 6, site 112", "r²SCAN": 0.32, "HSE06": 0.34, "DD-PBE0": 0.33, "HISS": 0.29, "HSE06, relaxed": 0.35}, {"member": "cell 7, site 109", "r²SCAN": 1.21, "HSE06": 1.16, "DD-PBE0": 1.16, "HISS": 1.16, "HSE06, relaxed": 1.16}, {"member": "cell 8, site 99", "r²SCAN": 0.33, "HSE06": 0.29, "DD-PBE0": 0.29, "HISS": 0.26, "HSE06, relaxed": 0.31}], "agreement": {"margin": 0.05, "all methods": {"on_each_member's_sign": {"agree": 8, "disagree": 0}, "on_each_pair's_order": {"agree": 20, "disagree": 4, "too_close_to_tell": 4}}, "HSE06 against r²SCAN": {"on_each_member's_sign": {"agree": 8, "disagree": 0}, "on_each_pair's_order": {"agree": 23, "disagree": 0, "too_close_to_tell": 5}, "mean_difference": -0.00875, "mean_absolute_difference_as_percent_of_the_mean_size": 4.3, "mean_absolute_difference_in_changes_between_members_as_percent_of_their_mean_size": 11.8}, "DD-PBE0 against r²SCAN": {"on_each_member's_sign": {"agree": 8, "disagree": 0}, "on_each_pair's_order": {"agree": 21, "disagree": 0, "too_close_to_tell": 7}, "mean_difference": -0.00375, "mean_absolute_difference_as_percent_of_the_mean_size": 4.8, "mean_absolute_difference_in_changes_between_members_as_percent_of_their_mean_size": 13.6}, "HISS against r²SCAN": {"on_each_member's_sign": {"agree": 8, "disagree": 0}, "on_each_pair's_order": {"agree": 20, "disagree": 4, "too_close_to_tell": 4}, "mean_difference": 0.0375, "mean_absolute_difference_as_percent_of_the_mean_size": 8.6, "mean_absolute_difference_in_changes_between_members_as_percent_of_their_mean_size": 28.4}, "HSE06, relaxed against r²SCAN": {"on_each_member's_sign": {"agree": 8, "disagree": 0}, "on_each_pair's_order": {"agree": 23, "disagree": 0, "too_close_to_tell": 5}, "mean_difference": -0.0075, "mean_absolute_difference_as_percent_of_the_mean_size": 4.2, "mean_absolute_difference_in_changes_between_members_as_percent_of_their_mean_size": 12.0}}}]}